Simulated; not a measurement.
{"material": "amorphous La₂Hf₂O₇", "defect": "B in place of Hf", "method": "These results are calculated by density functional theory, in the hybrid HSE06 unless a key names another functional. The film is modelled by 6 periodic cells, with no surface, which were chosen from 8 for a low energy and a wide gap. First the learned potential PET-MAD-S 1.6 quenched them from the melt at about 80 K/ps, with springs to keep hot anions from pairing. r²SCAN then aged each by keeping whichever of over 100 local disturbances lowered it, and r²SCAN+rVV10 relaxed it to zero stress. Plain r²SCAN then relaxed its atoms once more. Each site is a random Hf atom of a cell. The film only relaxes about the defect, and isn't melted or annealed with it, so an impurity that was there during growth may be bonded otherwise. Our plane-wave PAW DFT code relaxed each charge at fixed volume and spin, first in r²SCAN (500 eV) from distorted starts and from the neighbouring charges' structures, and then in HSE06 (450 eV) from the best of those, at Γ. Spin–orbit coupling and zero-point motion are left out. Charged cells have Kumagai and Oba's correction, and vertical levels that of Gake et al., both in our own code, with the film's dielectric constants from perturbation theory in r²SCAN, at Γ in one to three of its cells.", "known_error": "In our tests, mostly on vacancies, H and main-group guests in oxides and nitrides, a site's thermodynamic level in HSE06 moved by 0.05 eV in VASP at the same structures (root mean square), by 0.2 in a cell four times as large, and by 0.2 with 60% more starts, which moved a mean of six sites by 0.1. Most hardly moved, and a few by 1 eV or more. Those starts moved HSE06's vertical levels by 0.4 eV, and formation energies in both HSE06 and r²SCAN by 0.2, apart from two sites in Si₃N₄. Where we compared them, HSE06's gaps of such cells lay from about 1.5 eV under measured ones (SiO₂ and AlN) to about 1 over (Nb₂O₅), so whether a level near an edge is in a real film's gap isn't settled.", "check_against_measurements": "In HSE06, eleven vertical levels in amorphous oxides were 0.9 eV from measured absorption, photoemission and detrapping energies (root mean square), which misses our bar of 0.6, though an absorption also has the attraction that these leave out. The error in a change was 1.2 eV, against 2.1 for predicting none. HSE06's thermodynamic levels in two silicate glasses failed against redox potentials in melts: under 80% of pairs were in order, and changes were worse than predicting none. A melt compensates each charge and these cells don't, and the errors follow the defect's charge, by about 1 eV for each unit.", "definitions": "A level is the Fermi level at which two relaxed charges are equal in energy, whatever barrier lies between them. A vertical level keeps the atoms of its first charge, and has no attraction between electron and hole. Each method's edges are its own highest filled and lowest empty levels of the same cell with nothing added. They can be tail states, and they and the film's own traps can lie on the miscoordinated atoms that a fast quench leaves. U is the level at which a charge gains an electron less that at which it loses one. It is given only at sites where every carrier is on or beside the defect, and the spin on the B changes in both steps with no bond between anions made or broken, so its mean needn't be the difference of the mean levels. A carrier counts as spread if under about half of it lies in a sphere of 15 atoms' volume. So small a cell can't hold a shallow, hydrogen-like state. A state with no unpaired electron is spin-restricted. Each method has its own state of each charge, which is the lowest that it found, except that one with a spread carrier has to be 0.7 eV lower to count, and one with a carrier trapped elsewhere 0.5 eV. Charges that weren't tried can be lower, as the film itself can trap further carriers. A bond is any contact within 0.45 Å of the covalent radii's sum that no third atom bridges at over 80°. Formation energies have the Fermi level at the method's own valence edge, and exchange atoms with α-rhombohedral B and hcp Hf. They leave out what the glass itself gained, where undoing the defect shows a gain. If the B held all the change, its formal valence would be the charge plus 4. An atom's spin or share is that in its Voronoi cell.", "charges_tried": ["0", "−1"], "site": "5 of 6", "place_angstrom": [-0.36, 4.42, 7.81], "bonds_of_the_Hf_that_was_there_in_r2scan": "O at 1.98, O at 2.00, O at 2.01, O at 2.09, O at 2.14 Å", "the_host_cells_atoms_by_number_of_bonds_in_r2scan": {"Hf": {"5": 2, "6": 14, "7": 4}, "La": {"5": 2, "6": 7, "7": 5, "8": 5, "9": 1}, "O": {"3": 24, "4": 44, "5": 2}}, "structure_before_relaxing_made_from_the_r2scan_host": {"lattice_angstrom": [[11.899, -0.365, -0.231], [-0.368, 11.691, 0.046], [-0.236, 0.042, 11.936]], "positions_angstrom": {"Hf1": [4.36, 4.83, 10.42], "Hf2": [10.73, 1.44, 4.86], "Hf3": [8.72, 1.17, 11.61], "Hf4": [6.65, 6.74, 0.29], "Hf5": [11.74, 10.72, 6.38], "Hf6": [5.4, 2.03, 7.09], "Hf7": [2.79, 7.73, 11.57], "Hf8": [5.61, 8.45, 5.95], "Hf9": [6.0, 10.25, 0.56], "Hf10": [6.5, 5.55, 7.18], "Hf11": [2.76, 11.02, 0.64], "Hf12": [8.7, 8.66, 7.18], "Hf13": [7.12, 3.21, 9.58], "Hf14": [0.74, 11.74, 2.92], "Hf15": [0.23, 8.79, 0.29], "Hf16": [10.09, 6.16, 1.78], "Hf17": [4.62, 1.49, 10.52], "Hf18": [5.5, 7.94, 9.35], "Hf19": [1.85, 5.92, 2.36], "La20": [-0.14, 8.06, 8.84], "La21": [0.71, 4.79, 11.11], "La22": [3.4, 2.8, 1.83], "La23": [7.31, 3.71, 1.19], "La24": [11.99, 7.3, 4.8], "La25": [2.93, 6.33, 7.58], "La26": [9.12, 5.72, 10.31], "La27": [10.98, 2.93, 1.85], "La28": [7.02, 1.03, 3.57], "La29": [3.44, -0.05, 5.24], "La30": [1.87, 1.81, 8.21], "La31": [3.19, 10.28, 8.99], "La32": [7.8, 8.74, 3.3], "La33": [9.36, 0.71, 7.9], "La34": [5.45, 5.25, 4.05], "La35": [9.36, 4.45, 4.96], "La36": [8.66, 9.44, 10.55], "La37": [0.07, 0.48, 10.92], "La38": [1.88, 3.38, 5.0], "La39": [3.7, 8.69, 3.12], "O40": [1.29, 7.78, 7.06], "O41": [9.64, 0.12, 10.1], "O42": [6.62, 1.69, 10.95], "O43": [0.68, 1.42, 6.04], "O44": [7.0, 8.5, 1.05], "O45": [8.78, 3.09, 10.68], "O46": [7.85, 4.75, 8.45], "O47": [10.32, 2.72, 6.73], "O48": [5.09, 5.92, 8.73], "O49": [0.65, 10.6, 4.66], "O50": [2.71, 0.61, 10.42], "O51": [10.71, 8.88, 6.57], "O52": [8.85, 2.06, 4.51], "O53": [3.42, 2.11, 6.47], "O54": [6.28, 10.62, 2.55], "O55": [11.52, 3.2, 4.21], "O56": [5.49, 9.63, 10.47], "O57": [7.5, 9.18, 5.56], "O58": [4.84, 6.54, 6.11], "O59": [4.14, 9.15, 0.79], "O60": [2.59, 5.08, 9.62], "O61": [9.22, 4.46, 2.61], "O62": [2.23, 7.07, 4.05], "O63": [4.69, 6.82, 11.15], "O64": [7.81, 10.96, 0.09], "O65": [1.83, 11.06, 7.26], "O66": [4.22, 9.64, 5.16], "O67": [-0.05, 6.1, 2.98], "O68": [11.06, 9.44, 10.42], "O69": [7.27, 1.94, 8.03], "O70": [8.5, 1.77, 1.54], "O71": [8.41, 5.88, 0.6], "O72": [2.38, 1.5, 3.67], "O73": [8.27, 10.13, 8.27], "O74": [9.85, 11.44, 5.93], "O75": [7.48, 5.72, 5.44], "O76": [6.91, 7.59, 7.59], "O77": [1.32, 3.99, 1.63], "O78": [6.42, 4.71, 10.98], "O79": [11.2, 5.35, 9.08], "O80": [2.66, 5.85, 12.44], "O81": [10.92, 1.37, 0.15], "O82": [5.02, 3.19, 9.2], "O83": [7.24, 7.44, 10.39], "O84": [5.66, 3.89, 6.37], "O85": [4.77, 9.0, 7.75], "O86": [11.01, 5.53, 6.2], "O87": [10.32, 7.76, 0.46], "O88": [5.79, 7.75, 3.93], "O89": [1.85, 9.72, 11.23], "O90": [11.32, 0.68, 3.07], "O91": [0.34, 10.52, 1.32], "O92": [1.78, 7.91, 1.48], "O93": [3.21, 4.65, 3.4], "O94": [5.77, 2.87, 2.82], "O95": [1.49, 4.3, 7.12], "O96": [9.46, 7.66, 8.78], "O97": [2.02, 0.97, 1.05], "O98": [0.25, 3.07, 9.37], "O99": [-0.05, 0.22, 8.43], "O100": [5.94, 5.64, 1.81], "O101": [0.79, 7.34, 10.96], "O102": [4.95, 0.15, 0.26], "O103": [3.96, 3.14, 11.55], "O104": [9.7, 7.32, 3.42], "O105": [10.92, 4.94, 0.22], "O106": [3.21, 7.97, 9.54], "O107": [2.75, 10.79, 2.68], "O108": [4.66, 0.71, 8.61], "O109": [5.71, 0.85, 5.55], "B110": [-0.36, 4.42, 7.81]}}, "gap_in_hse06_ev": 5.45, "gap_in_r2scan_ev": 4.37, "levels": [{"charges": "0/−1", "above_valence_edge_in_hse06_ev": 0.87, "below_conduction_edge_in_hse06_ev": 4.58, "above_valence_edge_in_r2scan_ev": 0.13, "notes_on_hse06": ["Here the spin changes on the atoms beside the B, and hardly on the B itself."]}], "vertical_levels": [{"from_charge": "0", "to_charge": "−1", "above_valence_edge_in_hse06_ev": 2.44, "below_conduction_edge_in_hse06_ev": 3.01}], "states_in_hse06": [{"charge": "0", "unpaired_electrons": 1, "carriers": "on or beside the defect", "lowest_of_the_charges_tried_at_fermi_levels": "below 0.87 eV", "formation_energy_in_r2scan_ev": 5.37, "bonds_of_the_added_B": "O at 1.42, O at 1.46, O at 1.49, O at 1.52 Å", "atoms_with_most_spin": [{"atom": "O79", "spin": 0.82, "from_the_added_atom_angstrom": 1.5, "bonds": "B at 1.52, La at 2.67 Å"}, {"atom": "O86", "spin": 0.12, "from_the_added_atom_angstrom": 1.4, "bonds": "B at 1.42, La at 2.32, La at 2.49 Å"}], "other_minima": [{"uncorrected_energy_over_this_in_hse06_ev": 0.32, "unpaired_electrons": 1}], "unpaired_electrons_tried_in_either_method": [1], "starts": {"HSE06": 4, "r²SCAN": 14}, "largest_force_ev_per_angstrom": 0.017, "relaxed_positions_of_atoms_that_moved_over_0.15_angstrom": {"Hf2": [10.65, 1.25, 4.79], "Hf6": [5.07, 2.16, 7.22], "La20": [0.06, 8.36, 8.8], "La24": [11.99, 7.55, 4.48], "La25": [3.07, 6.22, 7.58], "La28": [6.83, 1.06, 3.62], "La29": [3.27, -0.07, 5.4], "La30": [0.72, 2.61, 7.91], "La33": [9.13, 0.65, 7.77], "La35": [9.45, 4.2, 5.1], "La37": [0.07, 0.64, 10.88], "O40": [1.03, 7.21, 6.93], "O41": [9.54, 0.21, 10.0], "O43": [0.67, 1.19, 5.85], "O47": [10.45, 2.34, 6.65], "O49": [0.63, 10.44, 4.62], "O50": [2.82, 0.39, 10.63], "O52": [8.76, 1.92, 4.5], "O53": [3.05, 2.18, 6.73], "O55": [11.48, 3.05, 4.14], "O60": [2.58, 4.94, 9.49], "O62": [2.3, 7.18, 3.9], "O65": [1.58, 10.39, 7.38], "O67": [0.02, 6.2, 2.88], "O69": [7.12, 2.07, 7.96], "O74": [9.75, 11.28, 5.85], "O75": [7.46, 5.38, 5.45], "O79": [11.57, 5.39, 8.12], "O80": [2.74, 5.77, 12.24], "O81": [10.81, 1.25, 0.22], "O84": [5.26, 4.04, 6.51], "O86": [11.05, 5.71, 5.85], "O87": [10.32, 7.7, 0.31], "O91": [0.46, 10.38, 1.35], "O92": [1.82, 7.81, 1.32], "O95": [1.19, 4.83, 6.75], "O96": [9.66, 7.58, 8.78], "O98": [0.44, 2.77, 10.1], "O99": [-0.18, 0.39, 8.34], "O101": [0.71, 7.27, 10.81], "O104": [9.8, 7.52, 3.23], "O109": [5.38, 1.03, 5.59], "B110": [0.26, 5.93, 6.96]}}, {"charge": "−1", "unpaired_electrons": 0, "lowest_of_the_charges_tried_at_fermi_levels": "above 0.87 eV", "formation_energy_in_r2scan_ev": 5.5, "correction_included_in_hse06_ev": 0.29, "bonds_of_the_added_B": "O at 1.38, O at 1.38, O at 1.41 Å", "other_minima": [{"uncorrected_energy_over_this_in_hse06_ev": 0.12, "unpaired_electrons": 0}], "unpaired_electrons_tried_in_either_method": [0], "starts": {"HSE06": 2, "r²SCAN": 11}, "largest_force_ev_per_angstrom": 0.038, "relaxed_positions_of_atoms_that_moved_over_0.15_angstrom": {"Hf2": [10.66, 1.31, 4.8], "Hf6": [5.1, 2.14, 7.2], "La20": [-0.03, 8.15, 8.74], "La24": [12.1, 7.47, 4.64], "La28": [6.86, 1.07, 3.61], "La29": [3.27, -0.04, 5.37], "La30": [0.82, 2.51, 7.95], "La33": [9.18, 0.67, 7.79], "La35": [9.43, 4.27, 5.05], "O40": [1.29, 7.67, 6.91], "O43": [0.66, 1.22, 5.83], "O47": [10.5, 2.37, 6.67], "O49": [0.61, 10.45, 4.61], "O50": [2.83, 0.4, 10.63], "O53": [3.08, 2.22, 6.71], "O60": [2.62, 4.9, 9.47], "O62": [2.31, 7.12, 3.91], "O65": [1.68, 10.7, 7.28], "O69": [7.14, 2.04, 7.96], "O74": [9.75, 11.32, 5.83], "O75": [7.45, 5.45, 5.44], "O79": [11.66, 5.31, 8.39], "O80": [2.7, 5.78, 12.25], "O81": [10.81, 1.23, 0.25], "O84": [5.33, 4.01, 6.46], "O86": [11.0, 5.69, 6.1], "O92": [1.82, 7.84, 1.35], "O95": [1.07, 4.77, 6.83], "O98": [0.49, 2.7, 10.13], "O99": [-0.2, 0.36, 8.33], "O104": [9.73, 7.45, 3.28], "O109": [5.41, 1.02, 5.58], "B110": [-0.05, 5.51, 7.27]}}]}